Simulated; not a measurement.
{"subject": "Segregation of S in place of Ti to the coincidence interface of C54 TiSi2(001) with two sheets of graphene", "series": ["Guests in place of Ti at the coincidence interface of C54 TiSi2(001) with two sheets of graphene, in which the guest changes", "S in place of Ti at the interfaces of TiSi2 (C54), in which the other material or the faces that meet changes"], "method": "Plane-wave PAW r²SCAN+rVV10, at a cutoff of 390 eV, with no spin–orbit coupling, zero-point energy or entropy. The periodic cell has 111 sites and one guest for every 0.59 nm² of the interface, 8.2 Å from its images. Its size is fixed, and its second interface, whose atoms are held, is 16.0 Å away across the TiSi2. The learned potential PET-MAD proposed forms at the interface from 64 starts. r²SCAN+rVV10 relaxed 7 of those forms, mostly the likeliest to be lowest. The perfect crystal, in a cell of 96 sites, was searched likewise. Throughout, the perfect crystal included, the guest replaces one Ti atom. It may prefer another sort of site, which isn't compared here. A guest beside a vacancy wasn't tried, and a large one may lie lower there. Nor was it tried on the sites of the C or inside that, where it may lie lower. Relaxations ran to 0.015 eV/Å, looser than the program's default, on 6 k-points with a Gaussian smearing of 0.25 eV. Each energy is a single point on 41 k-points, at a smearing of 0.15 eV, with a search for lower electronic states, extrapolated to no smearing. In those the program solves a few k-points and interpolates to the rest, which isn't its default, and the search's trials take a coarser mesh. The other cells' meshes are about as dense. The other methods are such single points on r²SCAN+rVV10's lowest structures, scaled to their own volume of TiSi2: rev-vdW-DF2 (390 eV, lengths × 1.0059) and RPBE+D4 (390 eV, lengths × 0.9936). Neighbours are an element's atoms up to 1.25 times as far as its nearest. A segregation energy is a form's energy less that of the guest's lowest form in the perfect crystal, so a negative one means that the interface binds it. Whether the guest would dissolve or precipitate isn't tested.", "known_errors": "In our tests on 6 cases at interfaces, twice the area moved the lowest segregation energy by 0.04 eV on average (8% of the mean size, and at most 0.11 eV), and the change in the work of separation by 0.07 eV on average (8% of the mean size, and at most 0.18 eV). Harder searches on other potentials found a form over 0.05 eV lower, in the bulk or at the interface, in none of 20 random cases, and on the faces in 4 of 20. None of those tests had a compound wire or SiO2. ", "lab_check": "Too few measurements could be compared to pass or fail our segregation energies at interfaces. Against the only one, a loosely measured enthalpy at Al's interface with Al₂O₃, r²SCAN bound the guest too weakly, by 57% of the measured size.", "clean_interface": {"method": "r²SCAN+rVV10", "surface_cells_of_wire_and_partner": [1, 4], "angle_between_their_shortest_lattice_vectors_deg": 0.1, "wire_strain_percent": 0, "partner_principal_strains_percent": [-2.8, -3.4], "wire_thickness_A": 16.0, "partner_thickness_A": 6.6, "wire_atoms_in_a_full_layer": 9, "wire_atoms_added_at_the_interface": 0, "wires_outer_layers": [{"atoms": 1, "spacing_from_the_partners_first_layer_A": 2.15}, {"atoms": 8, "spacing_from_the_partners_first_layer_A": 3.26}], "pairs_across_the_interface": {"Si-C": {"shortest_A": 3.19}, "Ti-C": {"shortest_A": 2.44, "within_2.83_A": {"pairs_per_nm2": 10.2, "mean_A": 2.48}}}, "parted_face": "The faces keep the interface's own arrangement or number of atoms, so they aren't both perfect.", "work_of_adhesion_against_a_perfect_face_J_m2": 0.44, "work_of_parting_one_layer_within_the_wire_J_m2": 3.76, "found_by": "learned potentials' searches over translations and the number of the wire's formula units, with the lowest forms relaxed in r²SCAN+rVV10. The orientation and termination were chosen, and the interface was kept sharp.", "antisites": "The clean interface already has Si on a site of the crystal's Ti (2.0 Å from the plane). Sites here are named by their atoms in the clean cell. So a guest or vacancy in such an atom's place is really on the other sublattice, and its binding includes that antisite's removal, while the other element in its place restores the crystal's order."}, "in_the_perfect_crystal": [{"form": "in place of Ti", "r²SCAN+rVV10": {"site_without_the_guest": {"neighbours": "10 Si at a mean 2.66 Å and 4 Ti at a mean 3.19 Å", "Voronoi_volume_A3": 14.0}, "guest_off_that_site_A": 0.97, "guest_to_neighbours_A": {"Si": [2.15, 2.15], "Ti": [2.62, 2.62]}, "guest_Voronoi_volume_A3": 15.3, "largest_move_of_the_host_A": 0.37, "guest_Bader_charge_e": -1.48}}], "at_the_interface": [{"form": "in place of Ti, 1.3 Å from the plane", "such_places_per_nm2": 1.7, "r²SCAN+rVV10": {"site_without_the_guest": {"neighbours": "6 C at a mean 2.48 Å, 4 Si at a mean 2.63 Å and 3 Ti at a mean 3.31 Å", "Voronoi_volume_A3": 14.8}, "guest_off_that_site_A": 1.25, "guest_to_neighbours_A": {"Si": [2.32], "Ti": [2.43, 2.54, 2.72], "C": [3.1, 3.25, 3.31, 3.56, 3.59, 3.66, 3.79, 3.82]}, "guest_Voronoi_volume_A3": 18.2, "largest_move_of_the_host_A": 1.19, "guest_Bader_charge_e": -1.15, "segregation_energy_eV": -3.47}}, {"form": "in place of Ti, 1.3 Å from the plane", "such_places_per_nm2": 1.7, "r²SCAN+rVV10": {"site_without_the_guest": {"neighbours": "7 Si at a mean 2.59 Å, 6 C at a mean 3.51 Å and 3 Ti at a mean 3.24 Å", "Voronoi_volume_A3": 16.2}, "guest_off_that_site_A": 1.41, "guest_to_neighbours_A": {"Si": [2.17, 2.26], "Ti": [2.65]}, "guest_Voronoi_volume_A3": 19.0, "largest_move_of_the_host_A": 0.91, "guest_Bader_charge_e": -1.27, "segregation_energy_eV": -3.06}}, {"form": "in place of Ti, 1.3 Å from the plane (the roomiest site)", "such_places_per_nm2": 1.7, "r²SCAN+rVV10": {"site_without_the_guest": {"neighbours": "7 Si at a mean 2.61 Å, 6 C at a mean 3.48 Å and 3 Ti at a mean 3.25 Å", "Voronoi_volume_A3": 16.3}, "guest_off_that_site_A": 1.27, "guest_to_neighbours_A": {"Si": [2.15], "Ti": [2.57, 2.72]}, "guest_Voronoi_volume_A3": 19.4, "largest_move_of_the_host_A": 1.04, "guest_Bader_charge_e": -1.19, "segregation_energy_eV": -2.68}}], "lowest_form": {"segregation_energy_eV": {"r²SCAN+rVV10": -3.47, "rev-vdW-DF2": -3.24, "RPBE+D4": -3.96}, "agreement": "The methods agree on the sign. In r²SCAN+rVV10, rev-vdW-DF2 and RPBE+D4 the interface binds the guest. They span 0.72 eV, or 18% of the largest."}, "cohesion": {"method": "The cell is parted between its two materials by 13 Å of vacuum, with a dipole correction, and relaxed. The change in the work of separation is the guest's energy on the faces less that in its lowest form at the interface (Rice and Wang's measure), so a positive one strengthens it and a negative one embrittles it. This is ideal brittle parting, with no plasticity, and it matters only as far as the guest gathers there. r²SCAN+rVV10 relaxed 2 of the potential's forms on the faces. The two materials stay joined at the cell's second interface.", "lab_check": "This sort missed its lab check, of the sign of a guest's effect on adhesion. With the guest in the lowest form that counted on either face, r²SCAN (in some cases r²SCAN+rVV10) had the right sign in 12 of 13 cases where it lowers a measured adhesion, and in 6 of 11 where it raises one (3 of 11 before we found values on oxides' faces unsound, and stopped counting them). With the guest kept on the wire's face those were 9 of 13 and 9 of 11. Most of the measurements are loose, and a bare face can be far more reactive than a real one.", "doubts": ["Some of these results are doubtful; see the notes after them."], "with_the_guest_on_the_face_of_the_wire": {"form": "1.3 Å beyond the outermost plane of the face of TiSi2, with one Ti site left empty 2.3 Å away", "r²SCAN+rVV10": {"site_without_the_guest": {"neighbours": "6 Si at a mean 2.65 Å and 3 Ti at a mean 3.00 Å"}, "guest_off_that_site_A": 2.29, "guest_to_neighbours_A": {"Si": [2.12], "Ti": [2.37]}, "largest_move_of_the_host_A": 0.48, "guest_Bader_charge_e": -1.17, "change_in_work_function_eV": 0.52, "segregation_energy_eV": -4.96}, "change_in_work_of_separation_eV_per_guest": {"r²SCAN+rVV10": -1.5, "rev-vdW-DF2": -1.25, "RPBE+D4": -0.58}, "at_this_coverage": {"r²SCAN+rVV10": {"J_m2": -0.41, "percent_of_the_clean_work": -73.0}}, "agreement": "The methods agree on the sign. In r²SCAN+rVV10, rev-vdW-DF2 and RPBE+D4 it lowers the work of this parting, which may not be the easiest. They span 0.92 eV, or 61% of the largest."}, "with_the_guest_on_the_face_of_the_other_material": "No form there counted, so there's no value, though that parting may be the easier one.", "notes_on_the_results": {"doubts": ["So its faces are metastable, and the value of a guest that disturbs them is unsure by up to about 0.4 eV."]}}, "structure": {"about": "The lowest form at the interface, relaxed in r²SCAN+rVV10, in Å, from the guest outwards. The interface is normal to z.", "cell": [[7.103, 4.125, 0.0], [-7.145, 4.125, 0.0], [0.772, -0.391, 22.646]], "atoms": "S 0.00 0.00 0.00; Si 2.01 -1.09 -0.41; Ti 1.87 1.51 -0.38; Ti -0.40 -2.48 -0.37; Ti -0.45 1.44 -2.26; Si -0.35 -1.34 -2.58; C 0.37 -0.33 3.06; Si 1.98 0.11 -2.51; Si -2.85 -1.47 -0.22; Si -0.40 3.18 -0.31; C 0.36 1.04 3.06; Si -2.86 1.47 -0.63; C -0.81 -1.02 3.04; C 1.56 -1.02 3.04; C -0.83 1.73 3.04; C -2.00 -0.33 3.05; Si -2.84 -0.04 -2.49; C -2.01 1.04 3.04; C 1.55 1.73 3.03; C -0.81 -2.39 3.00; Ti 2.01 -2.63 -2.45; C 2.75 -0.33 3.06; C 1.57 -2.39 2.98; C 2.74 1.04 3.06; Si 1.95 2.87 -2.49; C 0.38 -3.08 2.96; Si 4.29 0.27 -0.27; C -0.83 3.11 3.01; C -3.19 -1.02 3.05; C 1.54 3.11 3.00; Si 0.77 0.83 -4.57; C -3.20 1.73 3.03; C 0.35 3.79 2.98; Ti -1.59 -0.59 -4.61; C 3.94 -1.02 3.05; Si 0.80 -1.99 -4.62; Si 4.40 -1.11 -2.49; Ti 4.34 1.49 -2.51; Si -5.23 -0.03 -0.38; Si -1.63 2.12 -4.54; C 3.92 1.73 3.08; C -4.38 -0.33 3.01; C -4.38 1.04 2.99; Ti 3.16 -0.58 -4.61; Ti 0.76 3.54 -4.60; C 5.12 -0.33 3.04; Si 3.10 2.15 -4.63; C 5.11 1.04 3.05; Si -3.91 0.83 -4.59; C 0.39 -0.30 6.15; C -0.80 0.39 6.17; C 1.57 0.39 6.19; C 0.39 -1.67 6.17; C -0.81 1.77 6.19; C -1.99 -0.30 6.21; C 1.56 1.77 6.20; C 0.37 2.46 6.19; C -0.79 -2.36 6.20; C -1.98 -1.67 6.23; Ti 0.78 -0.58 -6.71; C 1.58 -2.36 6.20; C 2.76 -0.30 6.25; Si -1.56 0.81 -6.71; C -2.00 2.45 6.25; C -3.18 0.39 6.25; C 2.77 -1.67 6.25; Si 0.74 2.15 -6.71; Si 6.70 0.11 -2.47; Si -1.61 -1.98 -6.72; C -3.19 1.77 6.26; C 2.75 2.46 6.24; Si 5.56 0.80 -4.62; C 0.36 3.83 6.20; C 3.94 0.39 6.28; Si 3.18 0.81 -6.72; Si 0.83 -3.33 -6.72; C 3.94 1.77 6.26; C -4.36 -0.30 6.25; Si 3.13 -1.98 -6.72; Ti -3.96 -0.58 -6.72; C 5.14 -0.30 6.26; C -5.55 0.39 6.22; Ti 5.53 -0.60 -6.71; Si -0.44 0.10 -8.82; C 6.32 0.39 6.22; Si 2.01 -1.26 -8.83; Ti 1.96 1.48 -8.83; Ti -0.39 -2.65 -8.83; Si -0.38 2.86 -8.82; Si -2.74 -1.27 -8.83; Ti -2.79 1.48 -8.83; Ti -0.82 -0.97 9.56; Si 1.66 0.37 9.60; Si -0.94 1.81 9.61; Si 4.31 0.10 -8.83; Si 1.44 -2.30 9.61; Si -3.08 0.36 9.61; Ti 1.54 3.16 9.56; Si -5.19 0.10 -8.83; Ti 3.93 -0.97 9.56; Si 3.79 1.82 9.61; Si -0.38 -1.25 -10.94; Ti -0.41 1.48 -10.98; Si 1.95 0.09 -10.94; Si -2.79 0.09 -10.94; Si 1.97 2.88 -10.94; Si 6.43 0.36 9.61; Si -2.78 2.87 -10.94; Si -0.44 4.21 -10.94; Ti 4.34 1.48 -10.99; Ti -5.16 1.48 -10.99"}, "run_times": ["r²SCAN+rVV10 stresses of the perfect crystal, for its lattice, in the DFT code (6 atoms): 131 s on 16 vCPUs (AMD EPYC).", "relaxations with the learned potential PET-MAD, which propose the guest's sites, 3 runs (96 to 111 atoms): 68 to 448 s each on 16 vCPUs (AMD EPYC, Intel Xeon).", "r²SCAN+rVV10 relaxation, 24 runs (96 to 111 atoms): 55 to 817 s each on 8 vCPUs (AMD EPYC, Intel Xeon).", "r²SCAN+rVV10 single point, with a search for lower electronic states, in the DFT code, 9 runs (96 to 111 atoms): 353 to 2,450 s each on 8 vCPUs (AMD EPYC, Intel Xeon).", "rev-vdW-DF2 stresses of the perfect crystal, for its lattice, in the DFT code (6 atoms): 64 s on 16 vCPUs (AMD EPYC).", "rev-vdW-DF2 single point, with a search for lower electronic states, in the DFT code, 7 runs (96 to 111 atoms): 230 to 462 s each on 8 vCPUs (AMD EPYC, Intel Xeon).", "RPBE+D4 stresses of the perfect crystal, for its lattice, in the DFT code (6 atoms): 67 s on 16 vCPUs (AMD EPYC).", "RPBE+D4 single point, with a search for lower electronic states, in the DFT code, 7 runs (96 to 111 atoms): 232 to 333 s each on 8 vCPUs (AMD EPYC, Intel Xeon)."]}